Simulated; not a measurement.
{"formula": "NaFe3Al6Si6O21(BO3)3F", "space_group": "R3m", "property": "band gap and magnetic moments under pressure", "method": {"name": "r²SCAN+U (U = 2.5 eV on Fe), from cells of slightly less and more volume with the shape and atoms relaxed, at 0 K", "program": "dft", "known_error": "In our tests of r²SCAN on nine mostly stiff crystals without moments, the gap's dE/d ln V was on average 1.0 eV from the measured one and its dE/dP 7 meV per GPa, though a soft crystal's error per GPa can be many times that, and those tests say nothing of a magnet's slopes."}, "notes": ["The remaining notes are on the crystal's structure and ground state.", "In our tests on oxides, the gap in r²SCAN with a U missed measured ones by 0.5 eV on average, and was about as often too wide as too narrow.", "r²SCAN+U can choose the wrong magnetic order, or give one to a crystal that really has none."], "caution": "The crystal's structure or ground state is in some doubt; see the notes after the results.", "values": {"gap_slope_with_pressure_meV_per_GPa": 9.1, "gap_slope_with_log_volume_eV": -1.1, "least_direct_gap_slope_with_log_volume_eV": -1.27, "log_moment_slope_with_log_volume": 0.03, "hydrostatic_bulk_modulus_GPa": 122}, "structure": {"cell": {"a": 15.879, "c": 7.199}, "sites": [["Na", "3a", 0, 0, 0.0031], ["Fe", "9b", 0.0687, 0.9313, 0.604], ["Al", "18c", 0.0338, 0.4076, 0.2804], ["Si", "18c", 0.0007, 0.1919, 0.2194], ["B", "9b", 0.2226, 0.7774, 0.4327], ["O", "9b", 0.0907, 0.9093, 0.1373], ["O", "9b", 0.1335, 0.8665, 0.6949], ["O", "9b", 0.2393, 0.7607, 0.8092], ["O", "9b", 0.2726, 0.7274, 0.403], ["O", "18c", 0.0047, 0.1939, 0.4434], ["O", "18c", 0.0465, 0.3808, 0.8091], ["O", "18c", 0.1235, 0.3967, 0.4448], ["F", "3a", 0, 0, 0.4463]], "relaxed_in": "r²SCAN+U (U = 2.5 eV on Fe)", "starting_structure": "a calculated one from the Materials Project"}, "ground_state": {"method": "r²SCAN+U", "program": "dft", "energy_above_hull_meV_per_atom": 14, "band_gap_eV": 2.72, "magnetic_order": "ferrimagnetic", "kind_of_order_is_decided_in_this_method": false}, "notes_on_the_results": {"notes": ["With 2% less and more volume (steps of 0.02 in ln V), and the shape and atoms relaxed, in the same magnetic order, the pressure changes by +2.52 and −2.35 GPa, which is a bulk modulus of 122 GPa. Each 1% of volume changes a by 0.20% and c by 0.59%.", "The r²SCAN+U gap changes by +21 meV when squeezed and by −23 meV when stretched, so dE/d ln V is −1.10 eV and dE/dP is 9.1 meV per GPa.", "The least direct gap changes by +25 meV when squeezed and by −26 meV when stretched, so its dE/d ln V is −1.27 eV and its dE/dP is 10.5 meV per GPa.", "The integral of the spin density's size, which is 0.29 μB per atom, changes by −0.06% when squeezed and by +0.06% when stretched, so d ln m/d ln V is 0.03. The net moment doesn't change.", "The remaining notes are on the crystal's structure and ground state.", "The magnetic order is undecided, since the lowest states are too close to rank with confidence.", "A non-collinear magnetic order, of which none was calculated, is likely to be lower."]}, "run_times": {"this_property": ["r²SCAN+U relaxation in a fixed cell, 7 runs (50 atoms, 80 k-points, spin-polarised): from 2.3 min (2 steps) to 3.7 min (5 steps) on 16 vCPUs (AMD EPYC), summing to 22 min.", "r²SCAN+U single point with band energies, 3 runs (50 atoms, 80 k-points, spin-polarised): from 1.8 min (bands at 43 k-points) to 2.5 min (bands at 44 k-points) on 16 vCPUs, summing to 6.2 min.", "Together these used 7.4 vCPU-hours."]}}